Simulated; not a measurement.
{"formula": "CsPu(PO4)2", "space_group": "P-3", "property": "Bader charges", "method": {"name": "r²SCAN+U (U = 1 eV on Pu), with Bader's analysis of the density", "program": "our DFT code", "known_error": "In our tests on over 100 crystals, our DFT code's and VASP's mean charges of an element differed by 0.01 e in the median, and by about 0.3 e at most, in perchlorates, where our DFT code's match a calculation with all the electrons."}, "notes": ["Sites are numbered by element in the order of the structure's list, and are given only where an element's atoms differ by 0.05 e or more.", "A Bader charge is not an oxidation state: in a salt it's usually smaller, and in an alloy it also counts how the atoms share the space.", "Our own script averages the atoms' charges, and gives any maximum of the density on a bond between two like atoms of a non-metal or metalloid to those atoms.", "The values leave out spin–orbit coupling.", "The remaining notes are on the crystal's structure and ground state.", "r²SCAN+U can choose the wrong magnetic order, or give one to a crystal that really has none."], "caution": "The crystal's structure or ground state is in some doubt; see the notes after the results.", "values": {"mean_charges_e": {"Cs": 0.93, "Pu": 2.81, "P": 3.86, "O": -1.43}, "charges_of_unlike_sites_e": {"O1": -1.52, "O2": -1.4}, "mean_basin_volumes_Å3": {"Cs": 37.8, "Pu": 14.9, "P": 3.0, "O": 17.4}}, "structure": {"cell": {"a": 5.116, "c": 9.22}, "sites": [["Cs", "1a", 0, 0, 0], ["Pu", "1b", 0, 0, 0.5], ["P", "2d", "1/3", "2/3", 0.2954], ["O", "2d", "1/3", "2/3", 0.1346], ["O", "6g", 0.0742, 0.3652, 0.3599]], "relaxed_in": "r²SCAN+U (U = 1 eV on Pu)", "starting_structure": "a calculated one from the Alexandria database"}, "ground_state": {"method": "r²SCAN+U", "program": "our DFT code", "energy_above_hull_meV_per_atom": 45, "magnetic_order": "ferromagnetic", "kind_of_order_is_decided_in_this_method": false}, "notes_on_the_results": {"notes": ["The basins leave out 5% of the cell, where the density is under 0.001 electrons per bohr³.", "The remaining notes are on the crystal's structure and ground state.", "The ground state's moments on plutonium are the spins alone, without the orbital moments that spin–orbit coupling brings. The real moments on plutonium, and their order, may be quite different, or they may vanish.", "The magnetic order is undecided, since the lowest states are too close to rank with confidence.", "The gap depends on the order: in r²SCAN+U and on the same k-points, another state, with opposed spins and no net moment, has a gap that is 0.06 eV wider."]}, "run_times": {"this_property": ["Our DFT code, r²SCAN+U single point with Bader charges (12 atoms, 256 k-points, spin-polarised): 37 s on 16 vCPUs (Intel Xeon)."]}}